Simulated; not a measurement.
{"formula": "Au2In3Al", "space_group": "P-4m2", "property": "electric field gradients and quadrupole couplings", "method": {"name": "r²SCAN", "program": "dft", "known_error": "These runs use's own PAW data, which differ from the ground state's."}, "notes": ["The gradients are for atoms at rest. Vzz is the tensor's principal value of largest size. A coupling is the size of eQVzz/h, for the isotope's tabulated quadrupole moment Q (Stone, IAEA, INDC(NDS)-0833, 2021). A site's number counts its element's sites in the structure's order.", "Spin–orbit coupling is left out, which can move the gradients at and beside Au and In. In our tests it moved some heavy elements' by next to nothing, and Bi's in Bi₂Se₃ by over half."], "caution": "Some of these results are doubtful; see the notes after them.", "structure": {"cell": {"a": 4.547, "c": 6.436}, "sites": [["Au", "2g", 0, 0.5, 0.2673], ["In", "1a", 0, 0, 0], ["In", "1b", 0.5, 0.5, 0], ["In", "1c", 0.5, 0.5, 0.5], ["Al", "1d", 0, 0, 0.5]], "relaxed_in": "r²SCAN", "starting_structure": "a calculated one from the Open Quantum Materials Database"}, "values": {"sites": {"Au": {"Vzz_1e21_V_per_m2": -1.67, "asymmetry": 0.42, "Vzz_axis": "at right angles to c", "isotope": "197Au", "quadrupole_coupling_size_MHz": 22.1, "highest_NQR_line_MHz": 11.4}, "In1": {"Vzz_1e21_V_per_m2": -2.13, "asymmetry": 0.0, "isotope": "115In", "quadrupole_coupling_size_MHz": 39.8, "highest_NQR_line_MHz": 6.64}, "In2": {"Vzz_1e21_V_per_m2": -1.02, "asymmetry": 0.0, "isotope": "115In", "quadrupole_coupling_size_MHz": 19.0, "highest_NQR_line_MHz": 3.17}, "In3": {"Vzz_1e21_V_per_m2": 2.34, "asymmetry": 0.0, "isotope": "115In", "quadrupole_coupling_size_MHz": 43.7, "highest_NQR_line_MHz": 7.28}, "Al": {"Vzz_1e21_V_per_m2": 0.23, "asymmetry": 0.0, "isotope": "27Al", "quadrupole_coupling_size_MHz": 0.806, "highest_NQR_line_MHz": 0.242}}}, "ground_state": {"method": "r²SCAN", "program": "dft", "energy_above_hull_meV_per_atom": 51, "magnetic_order": "none"}, "notes_on_the_results": {"notes": ["At Au, a coarser mesh of k-points changes the gradient by 12%.", "By Löwdin's projections in the DFT code, Au's d orbitals hold 9.57 electrons, and dxy + dx²−y² − (dxz + dyz)/2 − dz² is +0.01, with z along the axis of Vzz. These counts move charge from anions to cations, so they compare only between sites with like neighbours, and to about 0.03 electron. A positive imbalance makes Vzz more positive, but uneven p orbitals, which aren't counted, often outweigh it.", "The gradient at Au is less sure than the known error says. Those of linear gold(I) were 11 to 38% too small, and those of square-planar gold(III) up to 1.9 mm/s off, most of all where the measured one is near zero.", "At In1, In2, In3 and Al, a coarser mesh of k-points may change the gradient by up to a quarter, or by 0.04 × 10²¹ V/m² where it is small."]}, "run_times": {"this_property": ["r²SCAN single point with electric field gradients (6 atoms, 2,916 k-points): 60 s on 4 vCPUs (Intel Xeon).", "r²SCAN single point with electric field gradients on a coarser k-mesh as a check (6 atoms, 1,372 k-points): 56 s on 4 vCPUs (Intel Xeon).", "r²SCAN single point (6 atoms, 640 k-points): 17 s on 4 vCPUs (AMD EPYC).", "Together these used 8.9 vCPU-minutes."]}}